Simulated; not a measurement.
{"formula": "Na3ScCl6", "space_group": "P2_1/c", "property": "Bader charges", "method": {"name": "r²SCAN, with Bader's analysis of the density", "program": "our DFT code", "known_error": "In our tests on over 100 crystals, our DFT code's and VASP's mean charges of an element differed by 0.01 e in the median, and by about 0.3 e at most, in perchlorates, where our DFT code's match a calculation with all the electrons."}, "notes": ["A Bader charge is not an oxidation state: in a salt it's usually smaller, and in an alloy it also counts how the atoms share the space.", "Our own script averages the atoms' charges, and gives any maximum of the density on a bond between two like atoms of a non-metal or metalloid to those atoms.", "The remaining notes are on the crystal's structure and ground state.", "The gap of a halide in r²SCAN is typically 25 to 35% too narrow, by our tests."], "structure": {"cell": {"a": 6.653, "b": 7.142, "c": 11.884, "beta": 123.66}, "sites": [["Na", "2a", 0, 0, 0], ["Na", "4e", 0.2127, 0.086, 0.7455], ["Sc", "2d", 0.5, 0, 0.5], ["Cl", "4e", 0.1306, 0.1774, 0.4354], ["Cl", "4e", 0.2601, 0.7036, 0.4255], ["Cl", "4e", 0.4037, 0.0531, 0.2665]], "relaxed_in": "r²SCAN", "starting_structure": "a calculated one from the Materials Project"}, "values": {"mean_charges_e": {"Na": 0.89, "Sc": 2.03, "Cl": -0.79}, "mean_basin_volumes_Å3": {"Na": 9.6, "Sc": 9.6, "Cl": 32.7}}, "ground_state": {"method": "r²SCAN", "program": "our DFT code", "energy_above_hull_meV_per_atom": 0, "magnetic_order": "none"}, "run_times": {"this_property": ["Our DFT code, r²SCAN single point with Bader charges (20 atoms, 90 k-points): 12 s on 16 vCPUs (AMD EPYC)."]}}